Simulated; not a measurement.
{"formula": "Si3N4", "space_group": "P31c", "property": "second-order optical susceptibility", "method": {"name": "r²SCAN perturbation theory to third order, for the electrons at low frequency with the ions held", "program": "The DFT code for the response and 0.2.0 for the crystal's structure, with our own scripts for the figures over directions", "known_error": "In our tests on 17 crystals with gaps over 1.5 eV in r²SCAN, a main entry was typically 15% from the one measured with infrared light and at worst 3 times it, in NaNO₂, and small entries were far rougher."}, "notes": ["The response has local fields but no excitons, and keeps r²SCAN's own gap, which is about 5.3 eV on its k-mesh, though a mesh can miss the band edges.", "d is half of χ⁽²⁾, in Voigt's notation with x along a and z along c. Symmetry, and Kleinman's at low frequency, gives the entries that aren't listed, and all change sign in the inverted crystal.", "A powder's d is Kurtz and Perry's root mean square over orientations, which ignores phase matching. The largest d is a size, without its sign.", "Miller's ratio is the powder's d over the cube of the mean linear susceptibility.", "The remaining notes are on the crystal's structure and ground state.", "The gap in r²SCAN is typically 20 to 30% too narrow, by our tests."], "values": {"powder_d_pm_per_V": 0.49, "largest_d_with_pump_and_harmonic_polarised_alike_pm_per_V": 0.69, "light_polarised_for_that_d": "at θ = 65° from z and φ = 60° from x", "d_pm_per_V": {"d31": -0.45, "d33": 0.44, "d11": 0.34}, "refractive_indices_for_light_polarised": {"across c": 2.013, "along c": 2.001}, "miller_ratio_pm_per_V": 0.017}, "measured": ["Measured: refractive index 2.05 (α, at 589 nm, in the basal plane).", "Measured: refractive index 2.02 (α, single crystal, at 589 nm, along c, immersion)."], "structure": {"cell": {"a": 7.752, "c": 5.619}, "sites": [["Si", "6c", 0.082, 0.5125, 0], ["Si", "6c", 0.0863, 0.8328, 0.2922], ["N", "2a", 0, 0, 0.2928], ["N", "2b", "1/3", "2/3", 0.9445], ["N", "6c", 0.0034, 0.6852, 0.0386], ["N", "6c", 0.0455, 0.3902, 0.2727]], "relaxed_in": "r²SCAN", "starting_structure": "a calculated one from the Materials Project"}, "ground_state": {"method": "r²SCAN", "program": "dft", "energy_above_hull_meV_per_atom": 0, "magnetic_order": "none"}, "notes_on_the_results": {"notes": ["The structure was relaxed with older ones."]}, "run_times": {"this_property": ["r²SCAN DFPT Raman tensors and χ⁽²⁾ with their ground state (28 atoms, 12 k-points, further k-points of its own for the field's response): 2.1 min on 16 vCPUs (Intel Xeon)."]}}